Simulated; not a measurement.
{"formula": "Ti4CuInC2", "space_group": "P-6m2", "property": "electric field gradients and quadrupole couplings", "method": {"name": "r²SCAN", "program": "dft", "known_error": "In our tests on 74 crystals, none a known magnet or with a U, 83 quadrupole couplings lay typically 10% from the measured ones, but small ones can be far off, and in four salts with nearly degenerate d orbitals Fe's Mössbauer splittings were mostly 1.6 to 3 times too large."}, "notes": ["The gradients are for atoms at rest. Vzz is the tensor's principal value of largest size. A coupling is the size of eQVzz/h, for the isotope's tabulated quadrupole moment Q (Stone, IAEA, INDC(NDS)-0833, 2021). A site's number counts its element's sites in the structure's order.", "Spin–orbit coupling is left out, which can move the gradients at and beside In. In our tests it moved some heavy elements' by next to nothing, and Bi's in Bi₂Se₃ by over half.", "The gradients are those of the magnetic state, whose order, uneven filling of the orbitals or slight distortion can give a site a gradient or an asymmetry that the structure's symmetry forbids. Where it makes a site's atoms differ, the largest is given. An NQR line leaves out the hyperfine field of that order, which would split it."], "caution": "Some of these results are doubtful; see the notes after them.", "structure": {"cell": {"a": 3.081, "c": 13.594}, "sites": [["Ti", "2g", 0, 0, 0.3208], ["Ti", "2h", "1/3", "2/3", 0.1519], ["Cu", "1a", 0, 0, 0], ["In", "1d", "1/3", "2/3", 0.5], ["C", "2i", "2/3", "1/3", 0.2386]], "relaxed_in": "r²SCAN", "starting_structure": "a calculated one from the Open Quantum Materials Database"}, "values": {"sites": {"Ti1": {"Vzz_1e21_V_per_m2": 2.93, "asymmetry": 0.0, "isotope": "49Ti", "quadrupole_coupling_size_MHz": 17.5, "highest_NQR_line_MHz": 3.75}, "Ti2": {"Vzz_1e21_V_per_m2": 1.94, "asymmetry": 0.0, "isotope": "49Ti", "quadrupole_coupling_size_MHz": 11.6, "highest_NQR_line_MHz": 2.49}, "Cu": {"Vzz_1e21_V_per_m2": -4.48, "asymmetry": 0.0, "Vzz_axis": "along c", "isotope": "63Cu", "quadrupole_coupling_size_MHz": 23.8, "highest_NQR_line_MHz": 11.9}, "In": {"Vzz_1e21_V_per_m2": -22.8, "asymmetry": 0.0, "isotope": "115In", "quadrupole_coupling_size_MHz": 426, "highest_NQR_line_MHz": 71.0}, "C": {"Vzz_1e21_V_per_m2": 0.2, "asymmetry": 0.0}}}, "ground_state": {"method": "r²SCAN", "program": "dft", "energy_above_hull_meV_per_atom": 90, "magnetic_order": "ferromagnetic", "kind_of_order_is_decided_in_this_method": false}, "notes_on_the_results": {"notes": ["By Löwdin's projections, Cu's d orbitals hold 9.70 electrons, and dxy + dx²−y² − (dxz + dyz)/2 − dz² is +0.03, with z along the axis of Vzz. These counts move charge from anions to cations, so they compare only between sites with like neighbours, and to about 0.03 electron. A positive imbalance makes Vzz more positive, but uneven p orbitals, which aren't counted, often outweigh it.", "At Ti1, Ti2, In and C, a coarser mesh of k-points may change the gradient by up to a quarter, or by 0.04 × 10²¹ V/m² where it is small.", "The remaining notes are on the crystal's structure and ground state.", "The magnetic order is undecided, since a rougher run with opposed spins, which are slight within the atomic spheres, ended near or below parallel spins and wasn't followed up. DFT often gives a metal weak moments that the real one lacks, so this one's may not be real."]}, "run_times": {"this_property": ["r²SCAN single point with electric field gradients, 2 runs (8 atoms, spin-polarised): 51 s (2,205 k-points) and 1.9 min (4,056 k-points) on 16 vCPUs (Intel Xeon).", "r²SCAN single point (8 atoms, 1,024 k-points, spin-polarised): 2.3 min on 4 vCPUs (Intel Xeon).", "Together these used 52 vCPU-minutes."]}}